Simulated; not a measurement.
{"reaction": "Zr(NMe2)3(NEtMe) → Zr(NHMe)(NMe2)3 + C2H4", "what": "Loss of an alkene from NEtMe in tris(dimethylamido)(ethylmethylamido)zirconium, in the gas", "ligands": {"NMe2": "dimethylamido", "NEtMe": "ethylmethylamido", "NHMe": "methylamido"}, "about": "Each species is calculated as one uncharged molecule in vacuum, in its lowest form found, whatever its form in a real solid, liquid or vapour. Molecules are chosen to fill series, and some have never been made.", "series": ["Loss of an alkene from NEtMe in M(NMe2)3(NEtMe), in the gas", "Loss of an alkene from X in Zr(NMe2)3X, in the gas", "Loss of an alkene from NEtMe in Zr(NEtMe)Z3, in the gas"], "method": {"program": "The DFT code, in Gaussian basis sets, with all electrons and scalar relativity (X2C).", "structures": "Shapes, conformers and spins were searched with the learned potential OrbMol-v2. The lowest few of each spin were then relaxed in PBE0-D3(BJ), which also gave the harmonic vibrations. That used x2c-TZVPPall on C and H, and the energies' basis on other atoms.", "energies": "Single points on those structures, each with a search for lower electronic states, in x2c-TZVPPall (quadruple zeta from K on) with added diffuse functions, and with no counterpoise correction. Open shells are unrestricted, and so is a singlet where that lowers it. Each species has the spin that is lowest in ωB97M-V, which is the main method. ωB97M(2) is a double hybrid.", "CCSD(T)": "On restricted Hartree–Fock orbitals, in x2c-TZVPPall, plus MP2's change on going to x2c-QZVPPall with added diffuse functions. Hf to Hg instead have cc-pwCVTZ-PP and cc-pwCVQZ-PP, with core potentials. The valence is correlated, with any shells just under it, and the rest is frozen. It isn't extrapolated to a complete basis.", "thermal_terms": "An ideal gas at 1 bar, of rigid rotors with PBE0-D3(BJ)'s unscaled harmonic vibrations. The entropy of modes under about 100 cm⁻¹ is damped by Grimme's formula. Only one conformer counts, so entropies and free energies of floppy molecules are rough. All the methods share these terms, and the spin–orbit shift.", "charges_and_bond_orders": "Intrinsic charges and spin populations come from the DFT code's own form of intrinsic atomic orbitals, and bond orders are Wiberg–Mayer indices in similar orbitals.", "spin_orbit_coupling": "Its shift is that of self-consistent two-component PBE0, in a triple-zeta basis with spin–orbit core potentials on heavy atoms. A light degenerate radical has its first-order lowering instead, and a free F, Cl or Br atom has its hydride's shift plus that lowering (an atom's from the DFT code's built-in PBE atom)."}, "check_against_measurements": "This kind of step is unchecked, as the check had no such case. On 16 measured enthalpies of reductive elimination (of H2, CH4, SiH4 or a halogen, mostly from groups 13 and 14), ωB97M-V is off by a mean of 11 kJ/mol (3.7%), and passes the marks that were set beforehand.", "check_of_the_search": "Of 139 random reactions that were searched again, with 2.5 times the effort and other random starts, 0 of 263 species and 2 of 32 saddles came out over 4 kJ/mol lower. The largest fall in a barrier was 41 kJ/mol (13%). The reaction enthalpies moved by a mean of 0.1 kJ/mol (0.04%). That leaves out 1 whose repeat hadn't ended.", "products_less_reactants": {"enthalpy_at_298_K_kJ_per_mol": {"ωB97M-V": 87.6, "PBE0-D3(BJ)": 101.2, "r²SCAN-D4": 93.3, "ωB97M(2)": 90.8, "CCSD(T)": 86.3}, "agreement": "The 5 values agree on its sign. They span 15 kJ/mol, or 17% of ωB97M-V's.", "its_parts_kJ_per_mol": {"ωB97M-V electronic energy": 97.9, "spin–orbit shift": 0.0, "PBE0-D3(BJ) zero-point energy": -14.4, "heating to 298 K": 4.1}, "PBE0-D3(BJ)_entropy_at_298_K_J_per_mol_K": 177, "ωB97M-V_Gibbs_energy_at_1_bar_kJ_per_mol": {"298 K": 35, "500 K": -2, "700 K": -38}, "D3(BJ)_dispersion's_part_of_PBE0's_value_kJ_per_mol": 18.2}, "barrier": {"path": "One step, in the reactant's spin, in which a hydrogen moves from the alkyl group's second carbon to the ligand's donor atom, whose bond to that group breaks. No other mechanism was searched, and one may be faster.", "search": "It's the lowest found in 48 tries with the learned potential OrbMol-v2, refined in PBE0-D3(BJ). Only the potential's own saddle, which lies close by, was followed downhill to both sides.", "check_against_measurements": "This kind of step is unchecked, as the check had no such case. A check on 9 measured activation energies (of β-hydride elimination from alkyls of B, Al and Ga, and of the decay of SiH4, Si2H6 and GeH4) missed its marks, as only 5 gave a saddle in PBE0. With ωB97M-V added for such saddles, 9 of the same cases give one, and ωB97M-V is off by a mean of 10 kJ/mol (6.3%), and most on Si2H6, whose saddle lies under its products. Its changes between like molecules are 83% off, and too few are clear for a verdict.", "from_the_separate_reactants_to_the_saddle_without_tunnelling": {"enthalpy_at_298_K_kJ_per_mol": {"ωB97M-V": 274.0, "PBE0-D3(BJ)": 266.7, "r²SCAN-D4": 262.3, "ωB97M(2)": 274.6, "CCSD(T)": 272.0}, "agreement": "The 5 values agree on its sign. They span 12 kJ/mol, or 4% of ωB97M-V's.", "its_parts_kJ_per_mol": {"ωB97M-V electronic energy": 288.8, "spin–orbit shift": 0.0, "PBE0-D3(BJ) zero-point energy": -14.7, "heating to 298 K": -0.2}, "PBE0-D3(BJ)_entropy_at_298_K_J_per_mol_K": -1, "ωB97M-V_Gibbs_energy_at_1_bar_kJ_per_mol": {"298 K": 274, "500 K": 275, "700 K": 275}, "D3(BJ)_dispersion's_part_of_PBE0's_value_kJ_per_mol": -2.0}, "saddle_in_PBE0-D3(BJ)": {"imaginary_wavenumber_cm⁻¹": 997, "breaking": [{"bond": "C–H", "length_Å": 1.698, "order": 0.31}, {"bond": "N–C", "length_Å": 1.537, "order": 0.89}], "forming": [{"bond": "N–H", "length_Å": 1.153, "order": 0.56}], "moving_hydrogen's_intrinsic_charge_e": 0.26, "centre's_intrinsic_charge_e": 1.38, "atoms_Å": "Zr 0.000 0.000 0.000; C -0.825 0.849 2.966; N 0.075 0.848 1.844; C 1.260 1.642 2.077; H -1.172 1.863 3.209; H -0.344 0.446 3.868; H -1.702 0.233 2.758; H 1.919 1.636 1.200; H 1.848 1.263 2.925; H 1.015 2.693 2.283; C -2.910 -0.413 0.098; N -1.684 -1.100 -0.230; C -1.903 -2.432 -0.727; H -2.708 0.604 0.462; H -3.470 -0.928 0.891; H -3.574 -0.318 -0.772; H -2.526 -2.429 -1.632; H -0.954 -2.910 -0.973; H -2.411 -3.061 0.017; C 1.699 -1.586 -1.741; N 1.644 -1.108 -0.377; C 2.816 -1.435 0.388; H 1.728 -2.683 -1.789; H 0.825 -1.251 -2.317; H 2.574 -1.196 -2.273; H 2.961 -2.522 0.458; H 2.732 -1.046 1.405; H 3.725 -1.015 -0.064; C 1.385 1.736 -3.379; C 1.294 2.119 -1.931; N -0.078 1.538 -1.553; C -1.118 2.563 -1.575; H 2.186 1.031 -3.606; H 1.420 2.578 -4.070; H -0.017 1.137 -2.633; H 2.052 1.657 -1.284; H 1.281 3.189 -1.706; H -2.106 2.111 -1.467; H -1.088 3.089 -2.537; H -0.978 3.288 -0.771"}}, "rates": {"method": "Transition-state theory for this one path, with no tunnelling or recrossing. It's capped where the step or its reverse would outrun the collisions of hard spheres 5 Å across. It's the forward rate alone, in the high-pressure limit, so a small molecule at a reactor's pressure can be far slower, and a surface far faster. The rates aren't checked against measurements, and an error of 10 kJ/mol changes one 8-fold at 300 °C. The methods share their entropies, whose error can be tenfold too, and isn't in the spread.", "200 °C": {"log10_of_the_rate_per_s": {"ωB97M-V": -17.3, "PBE0-D3(BJ)": -16.5, "r²SCAN-D4": -16.1, "ωB97M(2)": -17.4, "CCSD(T)": -17.1}, "spread_across_methods_in_powers_of_ten": 1.4, "in_ωB97M-V": {"set_by": "the saddle", "ΔH_kJ_per_mol": 274, "log10_of_the_prefactor_of_exp(−ΔH/RT)_per_s": 12.9}}, "300 °C": {"log10_of_the_rate_per_s": {"ωB97M-V": -12.0, "PBE0-D3(BJ)": -11.3, "r²SCAN-D4": -10.9, "ωB97M(2)": -12.0, "CCSD(T)": -11.8}, "spread_across_methods_in_powers_of_ten": 1.1, "in_ωB97M-V": {"set_by": "the saddle", "ΔH_kJ_per_mol": 274, "log10_of_the_prefactor_of_exp(−ΔH/RT)_per_s": 13.0}}, "400 °C": {"log10_of_the_rate_per_s": {"ωB97M-V": -8.2, "PBE0-D3(BJ)": -7.7, "r²SCAN-D4": -7.3, "ωB97M(2)": -8.3, "CCSD(T)": -8.1}, "spread_across_methods_in_powers_of_ten": 1.0, "in_ωB97M-V": {"set_by": "the saddle", "ΔH_kJ_per_mol": 274, "log10_of_the_prefactor_of_exp(−ΔH/RT)_per_s": 13.1}}}, "species": [{"species": "Zr(NMe2)3(NEtMe)", "name": "tris(dimethylamido)(ethylmethylamido)zirconium", "formula": "C9H26N4Zr", "spin": "singlet", "starts_relaxed": {"by the learned potential": 40, "by DFT, until clearly higher": 2}, "in_PBE0-D3(BJ)": {"bonds_to_the_centre": [{"ligand": "NMe2", "count": 3, "distances_Å": {"Zr–N": 2.056}, "bond_order": 0.94, "relaxed_force_constant_N_per_m": 270, "ligand's_intrinsic_charge_e": -0.35}, {"ligand": "NEtMe", "count": 1, "distances_Å": {"Zr–N": 2.048}, "bond_order": 0.95, "relaxed_force_constant_N_per_m": 270, "ligand's_intrinsic_charge_e": -0.33}], "angles_degrees": {"N–Zr–N": [106, 108, 109, 111, 112]}, "centre's_charge_e": {"intrinsic": 1.37, "Bader": 2.39}, "dipole_moment_D": 0.37, "highest_filled_level_eV": -5.7, "orbital_gap_eV": 5.41, "zero_point_energy_kJ_per_mol": 926.7, "entropy_at_298_K_J_per_mol_K": 651, "strongest_harmonic_infrared_bands_[cm⁻¹,km/mol]": [[986, 384], [1282, 260], [2952, 230], [2959, 686], [2991, 312]], "atoms_Å": "Zr 0.000 0.000 0.000; C -0.302 -0.238 3.080; N 0.296 0.470 1.979; C 1.085 1.591 2.423; H -0.965 0.409 3.674; H 0.457 -0.642 3.767; H -0.904 -1.080 2.726; H 1.513 2.127 1.571; H 1.919 1.274 3.067; H 0.488 2.311 3.002; C -2.998 -0.261 -1.005; N -1.866 -0.810 -0.308; C -2.133 -2.127 0.211; H -2.768 0.730 -1.402; H -3.877 -0.163 -0.350; H -3.300 -0.893 -1.855; H -2.429 -2.829 -0.583; H -1.243 -2.547 0.692; H -2.940 -2.123 0.959; C 1.186 -2.278 -1.613; N 1.387 -1.438 -0.460; C 2.591 -1.774 0.253; H 1.131 -3.343 -1.340; H 0.250 -2.025 -2.123; H 1.999 -2.172 -2.346; H 2.587 -2.821 0.592; H 2.707 -1.140 1.134; H 3.486 -1.646 -0.376; C 2.022 1.147 -2.729; C 1.083 2.198 -2.176; N 0.245 1.697 -1.120; C -0.687 2.691 -0.639; H 2.669 0.746 -1.946; H 2.652 1.571 -3.513; H 1.464 0.312 -3.157; H 1.669 3.059 -1.815; H 0.457 2.589 -2.994; H -1.297 2.297 0.189; H -1.388 3.019 -1.420; H -0.179 3.585 -0.250"}}, {"species": "Zr(NHMe)(NMe2)3", "name": "tris(dimethylamido)(methylamido)zirconium", "formula": "C7H22N4Zr", "spin": "singlet", "starts_relaxed": {"by the learned potential": 32, "by DFT, until clearly higher": 2}, "in_PBE0-D3(BJ)": {"bonds_to_the_centre": [{"ligand": "NHMe", "count": 1, "distances_Å": {"Zr–N": 2.052}, "bond_order": 0.99, "relaxed_force_constant_N_per_m": 277, "ligand's_intrinsic_charge_e": -0.35}, {"ligand": "NMe2", "count": 1, "distances_Å": {"Zr–N": 2.058}, "bond_order": 0.91, "relaxed_force_constant_N_per_m": 264, "ligand's_intrinsic_charge_e": -0.37}, {"ligand": "NMe2", "count": 2, "distances_Å": {"Zr–N": 2.044}, "bond_order": 0.96, "relaxed_force_constant_N_per_m": 274, "ligand's_intrinsic_charge_e": -0.33}], "angles_degrees": {"N–Zr–N": [108, 110, 111]}, "centre's_charge_e": {"intrinsic": 1.4, "Bader": 2.4}, "dipole_moment_D": 0.4, "highest_filled_level_eV": -5.66, "orbital_gap_eV": 5.35, "zero_point_energy_kJ_per_mol": 778.1, "entropy_at_298_K_J_per_mol_K": 609, "strongest_harmonic_infrared_bands_[cm⁻¹,km/mol]": [[539, 187], [982, 375], [1288, 159], [2959, 647], [2991, 325]], "atoms_Å": "Zr 0.000 0.000 0.000; C 2.070 -2.323 -0.624; N 1.797 -0.977 -0.170; H 1.147 -2.792 -0.978; H 2.467 -2.969 0.168; H 2.780 -2.349 -1.460; H 2.640 -0.534 0.173; C -1.946 -2.189 -0.767; N -1.505 -1.364 0.330; C -2.243 -1.624 1.536; H -1.797 -3.260 -0.565; H -1.394 -1.950 -1.683; H -3.014 -2.045 -0.988; H -3.321 -1.440 1.405; H -2.134 -2.668 1.868; H -1.899 -0.981 2.349; C 0.452 0.826 2.806; N 0.104 1.368 1.516; C -0.107 2.789 1.546; H 1.371 1.275 3.209; H -0.344 0.981 3.550; H 0.628 -0.255 2.743; H -0.369 3.158 0.552; H 0.792 3.330 1.876; H -0.920 3.067 2.233; C 0.421 1.128 -2.957; N -0.372 0.958 -1.770; C -1.698 1.511 -1.907; H -0.045 0.651 -3.833; H 0.558 2.190 -3.208; H 1.409 0.685 -2.820; H -1.676 2.596 -2.083; H -2.253 1.055 -2.741; H -2.289 1.342 -0.999"}}, {"species": "C2H4", "name": "ethylene", "formula": "C2H4", "smiles": "C=C", "spin": "singlet"}], "run_times": ["search over shapes, conformers and spins, with the learned potential OrbMol-v2, 3 runs (6 to 40 atoms): 14 to 653 s each on 4 vCPUs (AMD EPYC).", "PBE0-D3(BJ) relaxations and vibrations, in the DFT code, 2 runs (34 to 40 atoms): 720 to 1,149 s each on 16 vCPUs (AMD EPYC).", "single points in four functionals, with PBE0's charges and bond orders, in the DFT code, 3 runs (34 to 40 atoms): 281 to 431 s each on 16 vCPUs (AMD EPYC).", "PBE0-D3(BJ) relaxations and vibrations, in the DFT code (6 atoms): 10 s on 4 vCPUs (AMD EPYC).", "single points in four functionals, with PBE0's charges and bond orders, in the DFT code (6 atoms): 17 s on 4 vCPUs (AMD EPYC).", "PBE0 single points without and with spin–orbit coupling, in the DFT code, 3 runs (34 to 40 atoms): 35 to 46 s each on 16 vCPUs (AMD EPYC).", "CCSD(T) in a triple-zeta basis, and MP2 in a quadruple-zeta one, in the DFT code (40 atoms): 149 s on one H100.", "CCSD(T) in a triple-zeta basis, and MP2 in a quadruple-zeta one, in the DFT code, 2 runs (34 to 40 atoms): 68 to 116 s each on one H200.", "PBE0 single points without and with spin–orbit coupling, in the DFT code (6 atoms): 3 s on 4 vCPUs (AMD EPYC).", "CCSD(T) in a triple-zeta basis, and MP2 in a quadruple-zeta one, in the DFT code (6 atoms): 5 s on 4 vCPUs (AMD EPYC).", "search for the saddle point, with the learned potential OrbMol-v2 (40 atoms): 2,900 s on 4 vCPUs (AMD EPYC).", "PBE0-D3(BJ) saddle search and vibrations, in the DFT code (40 atoms): 524 s on 16 vCPUs (AMD EPYC)."]}